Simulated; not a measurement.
{"formula": "Fe2P", "space_group": "P-62m", "property": "relaxed structure and ground state", "method": {"name": "PBEsol", "program": "dft", "in_general": "The crystal is relaxed with density functional theory in a plane-wave PAW code, using PBEsol, a GGA functional, with spin. DFT starts from a learned potential's guess (PET-MAD or PET-OMat) where that lies near the starting structure, and from the starting structure too where the guess goes far. A few collinear magnetic orders are tried wherever a moment survives, and the relaxation keeps the starting symmetry unless such an order lowers it. All this is at 0 K, for perfectly ordered crystals, without zero-point energy, spin–orbit coupling, a Hubbard U or long-range dispersion forces."}, "structure": {"cell": {"a": 5.653, "c": 3.426}, "sites": [["Fe", "3f", 0.3996, 0, 0], ["Fe", "3g", 0.743, 0, 0.5], ["P", "1a", 0, 0, 0], ["P", "2d", "1/3", "2/3", 0.5]], "relaxed_in": "PBEsol", "starting_structure": "a measured one from the Crystallography Open Database", "before_relaxation": {"space_group": "P-62m", "cell": {"a": 5.868, "c": 3.458}, "sites": [["Fe", "3f", 0.404, 0, 0], ["Fe", "3g", 0.745, 0, 0.5], ["P", "1a", 0, 0, 0], ["P", "2d", "1/3", "2/3", 0.5]]}}, "values": {"volume_Å3_per_atom": 10.54, "density_g_per_cm3": 7.49, "formation_energy_eV_per_atom": -0.549, "band_gap_eV": 0.0, "magnetic_order": "antiferromagnetic", "net_spin_moment_μB_per_formula_unit": 0.0, "largest_atomic_spin_moment_μB": 1.69}, "measured": ["Measured at 295 K: a = 5.868 Å and c = 3.458 Å (Fujii et al., Journal of the Physical Society of Japan, 1979; COD 9012615). The relaxed volume is 8.1% smaller. In the measured cell, the relaxed fractional coordinates put every atom within 0.03 Å of its measured place."], "notes_on_the_results": {"notes": ["Relaxed Fe₂P: space group P-62m, 9 atoms in the primitive cell, 10.54 Å³ per atom, 7.49 g/cm³", "Neighbours: Fe1 has 5 P (1 at 2.26 and 4 at 2.43 Å) and 6 Fe (2 at 2.59 and 4 at 2.62 Å). Fe2 has 4 P (2 at 2.13 and 2 at 2.25 Å) and 8 Fe (2 at 2.52, 2 at 2.59 and 4 at 2.62 Å) [FeP₄ tetrahedron, angles 99 to 115°]. P1 has 9 Fe (6 at 2.25 and 3 at 2.26 Å) [PFe₉ tricapped trigonal prism]. P2 has 9 Fe (3 at 2.13 and 6 at 2.43 Å) [PFe₉ tricapped trigonal prism].", "Formation energy: −0.549 eV per atom, from hcp Fe (space group P6_3/mmc, antiferromagnetic in PBEsol, unlike the real metal; PBEsol puts this form 37 meV per atom lower than bcc Fe) and black P (space group Cmce; measured enthalpies usually start from red P or else from white P, which lies higher).", "Magnetism: antiferromagnetic, with no net moment. Spins are parallel out to 2.99 Å, and opposed in all of the Fe1–Fe1 pairs at 3.43 Å and in none at 3.91 Å. The spins form alternating (001) layers, 3.4 Å apart. The moments within atomic spheres, whose radii are about 0.4 of each atom's shortest bond and so grow with it, are Fe1 ±1.69, P1 ±0.04 μB.", "This is the lowest state found from 16 collinear starts. On the structure relaxed from parallel spins, rougher runs with fewer k-points give the states these energies in meV per magnetic atom, by the share of pairs that are opposed: parallel (0.7 to 2.0 μB on Fe), 0; this order (none of Fe1–Fe1 at 2.99 Å and all at 3.40 Å), +13.4; none of Fe2–Fe2 at 2.54 Å, 2/3 of Fe1–Fe2 at 2.66 Å, 2/3 of Fe1–Fe1 at 2.99 Å and none at 3.40 Å (0.8 to 1.9 μB on Fe), +65. With each relaxed and with the full k-points, this state lies 15.6 meV per magnetic atom below parallel spins. The list leaves out further states, from +103 up. The atoms that count as magnetic here are half of the Fe.", "This order ends lower than in the list, after a relaxation that shifts atoms by up to 0.06 Å.", "Band gap (PBEsol): none, so it is a metal. The density of states at the Fermi level, averaged over about 0.1 eV, is 0.96 per eV per atom."]}, "run_times": {"this_calculation": ["PBEsol single point, 10 runs: from 6 s (9 atoms, 112 k-points, spin-polarised) to 35 s (9 atoms, 1,215 k-points, spin-polarised) on 4 vCPUs (AMD EPYC), summing to 3.7 min.", "PBEsol single point, 2 runs (18 atoms, spin-polarised): 17 s (180 k-points, light settings) and 22 s (648 k-points) on 16 vCPUs.", "PBEsol relaxation, 2 runs (9 atoms, 539 k-points): 11 s (6 steps) and 19 s (spin-polarised, 7 steps) on 4 vCPUs (AMD EPYC).", "PBEsol relaxation, 2 runs (18 atoms, spin-polarised, 6 steps): 24 s (210 k-points) and 25 s (294 k-points) on 16 vCPUs (AMD EPYC).", "PBEsol single point, 8 runs (spin-polarised, light settings): from 23 s to 4.9 min (both of those: 9 atoms, 360 k-points) on 4 vCPUs (AMD EPYC), summing to 17 min.", "PBEsol single point with band energies (18 atoms, 648 k-points, bands at 114 k-points, spin-polarised): 81 s on 16 vCPUs (AMD EPYC).", "Together these used 2.2 vCPU-hours."]}}